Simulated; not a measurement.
{"material": "amorphous Si₀.₆La₀.₄O₁.₃₁N₀.₃₃ on Si", "family": "amorphous insulators on silicon, germanium and other cubic channels", "design": {"channel": "Si", "host": "Si", "guest": "La", "share": 0.4, "nitrogen": 0.2}, "what": "one periodic stack of amorphous Si₀.₆La₀.₄O₁.₃₁N₀.₃₃ and Si(001), with two interfaces", "formula": "La18N18O70Si115", "method": "A stack is periodic, with two abrupt interfaces on Si(001), and has no native oxide, interlayer, hydrogen or fixed charge. The insulator has just enough extra anions to take the electrons of the faces' cut bonds. The insulator was melted and quenched between the faces by the learned potential PET-MAD, with every mass set to 25 u, under restraints that keep the channel whole, its back bonds free of anions, the anions apart and the film unpolarised. Then r²SCAN relaxed it for up to about eight steps at one k-point, with the channel's inner planes held, and lined up the two sides by the potentials at their atoms. The insulator's edges are medians over 6 cells of the glass alone, which PET-MAD quenched and r²SCAN relaxed. They are from PBE0 with 1/ε∞ of exact exchange, in one snapshot of PET-MAD's zero-point and 300 K vibrations. The channel's edges are HSE06's at r²SCAN's lattice, with the valence edge raised as spin–orbit coupling raises r²SCAN's. The code is our DFT code, but for the channel's lattice and spin–orbit shift and the glass's ε∞, which are VASP's.", "check_against_measurements": {"summary": "This method failed its check, against internal photoemission from one group on 12 channels and photoemission from seven groups on silicon. Between channels, a change in the insulator's conduction edge over the channel's valence edge was 0.68 eV off (root mean square), where 0.5 was allowed and predicting no change gives 0.70. A change of insulator was 0.69 eV off for electrons, against 0.64, and 0.87 for holes, against 0.92. Without silica, both were about twice as far off as predicting no change. Against internal photoemission, the conduction edges of insulators other than silica lay 0.5 eV too low on silicon, on average, and 0.5 eV too high on germanium. Barriers for holes were 0.7 eV too high on average, and Al₂O₃'s and HfO₂'s on silicon 0.9 to 2.3 eV too high. Nine of the alloy channels weren't compared, SiGe among them. The channel's gap, which the barrier for electrons subtracts, is unchecked, as are the density, the permittivity and the bonds.", "properties": {}}, "caveats": ["The potential feels no long-range field, and it sets where the ions near the interface end up, and so the interface's dipole. Melting eight pairs again in r²SCAN moved their mean barriers by up to 0.7 eV, and the standard errors leave that out.", "A stack has a gap if r²SCAN gives it over 0.3 eV at its one k-point. The others are averaged in, and the mean is unsound if they are the majority.", "By our own rule, a cell is partly crystallised if its cations' strongest Bragg peak is over half a perfect crystal's. Glassy ones have 0.15 to 0.4 of it, and some lie between.", "The hybrid's gaps of these glasses can miss those of real films by about 2 eV either way. Silica's is 9.9 eV against a measured 8.9 (Afanas'ev and Stesmans, 2000)."], "against_photoemission": "This very pair wasn't compared. In the check's Si₀.₅₇Hf₀.₄₃O₁.₂₆N₀.₄₉ on Si, the insulator's conduction edge over the channel's valence edge is 0.38 eV above one group's measured value, and the barrier for holes is 0.60 eV above one group's measured value. Nitrogen moves the valence edge, and this design may miss by another amount.", "this_stack": {"electron_barrier_ev": 1.842, "hole_barrier_ev": 2.955, "r2scan_gap_at_one_k_point_ev": 0.015}, "mean_of_all_stacks": {"electron_barrier_ev": 2.025, "hole_barrier_ev": 2.772, "percent_with_a_gap": 70.0}, "partly_crystallised": false, "strongest_bragg_peak_of_the_cations": 0.216, "mean_atom_of_the_channel_faces": {"bonds_to_insulator_anions": 2.0, "bonds_to_insulator_cations": 0.0, "bonds_along_the_face": 0.0, "share_with_under_four_bonds": 0.0}, "largest_force_left_ev_angstrom": 0.059, "quench_ps": 13.8, "structure_from_learned_potential": {"lattice_angstrom": [[10.88, 0.0, 0.0], [0.0, 10.88, 0.0], [0.0, 0.0, 32.277]], "sites_fractional": [["Si", 0.029, 0.0188, 0.4208], ["Si", 0.2243, 0.2296, 0.4239], ["Si", 0.971, 0.4886, 0.4237], ["Si", 0.2804, 0.775, 0.4221], ["Si", 0.4878, 0.9793, 0.4157], ["Si", 0.7743, 0.2961, 0.4267], ["Si", 0.5079, 0.5222, 0.424], ["Si", 0.724, 0.7265, 0.4226], ["Si", 0.1196, 0.3775, 0.3826], ["Si", 0.372, 0.1285, 0.3804], ["Si", 0.1339, 0.8784, 0.3789], ["Si", 0.3758, 0.6283, 0.3779], ["Si", 0.625, 0.3822, 0.3815], ["Si", 0.876, 0.1353, 0.3845], ["Si", 0.63, 0.871, 0.3766], ["Si", 0.8698, 0.6255, 0.3789], ["Si", 0.9997, 0.2513, 0.3384], ["Si", 0.2529, 0.0032, 0.3362], ["Si", 0.0012, 0.7517, 0.3386], ["Si", 0.2478, 0.4992, 0.3387], ["Si", 0.5018, 0.2531, 0.339], ["Si", 0.7557, 0.0059, 0.3389], ["Si", 0.5008, 0.7497, 0.3355], ["Si", 0.7484, 0.5003, 0.3367], ["Si", 0.125, 0.125, 0.2949], ["Si", 0.375, 0.375, 0.2949], ["Si", 0.125, 0.625, 0.2949], ["Si", 0.375, 0.875, 0.2949], ["Si", 0.625, 0.125, 0.2949], ["Si", 0.875, 0.375, 0.2949], ["Si", 0.625, 0.625, 0.2949], ["Si", 0.875, 0.875, 0.2949], ["Si", 0.0, 0.0, 0.2528], ["Si", 0.25, 0.25, 0.2528], ["Si", 0.0, 0.5, 0.2528], ["Si", 0.25, 0.75, 0.2528], ["Si", 0.5, 0.0, 0.2528], ["Si", 0.75, 0.25, 0.2528], ["Si", 0.5, 0.5, 0.2528], ["Si", 0.75, 0.75, 0.2528], ["Si", 0.125, 0.375, 0.2107], ["Si", 0.375, 0.125, 0.2107], ["Si", 0.125, 0.875, 0.2107], ["Si", 0.375, 0.625, 0.2107], ["Si", 0.625, 0.375, 0.2107], ["Si", 0.875, 0.125, 0.2107], ["Si", 0.625, 0.875, 0.2107], ["Si", 0.875, 0.625, 0.2107], ["Si", 0.0, 0.25, 0.1685], ["Si", 0.25, 0.0, 0.1685], ["Si", 0.0, 0.75, 0.1685], ["Si", 0.25, 0.5, 0.1685], ["Si", 0.5, 0.25, 0.1685], ["Si", 0.75, 0.0, 0.1685], ["Si", 0.5, 0.75, 0.1685], ["Si", 0.75, 0.5, 0.1685], ["Si", 0.125, 0.125, 0.1264], ["Si", 0.375, 0.375, 0.1264], ["Si", 0.125, 0.625, 0.1264], ["Si", 0.375, 0.875, 0.1264], ["Si", 0.625, 0.125, 0.1264], ["Si", 0.875, 0.375, 0.1264], ["Si", 0.625, 0.625, 0.1264], ["Si", 0.875, 0.875, 0.1264], ["Si", 0.0089, 0.9963, 0.0835], ["Si", 0.2467, 0.2452, 0.0836], ["Si", 0.9915, 0.5073, 0.0827], ["Si", 0.2461, 0.7487, 0.0832], ["Si", 0.497, 0.0052, 0.0861], ["Si", 0.7545, 0.2497, 0.082], ["Si", 0.5023, 0.4951, 0.0871], ["Si", 0.7553, 0.7452, 0.084], ["Si", 0.113, 0.3728, 0.0448], ["Si", 0.3652, 0.1092, 0.0407], ["Si", 0.1294, 0.874, 0.0367], ["Si", 0.3772, 0.617, 0.0467], ["Si", 0.6202, 0.3765, 0.0419], ["Si", 0.8937, 0.1279, 0.0417], ["Si", 0.6318, 0.8846, 0.0488], ["Si", 0.8629, 0.6197, 0.0343], ["Si", 0.0224, 0.2435, 0.9947], ["Si", 0.3012, 0.9452, 0.9916], ["Si", 0.9684, 0.7794, 0.997], ["Si", 0.2625, 0.4701, 0.0069], ["Si", 0.4717, 0.2614, 0.0056], ["Si", 0.771, 0.9909, 0.0065], ["Si", 0.5086, 0.7545, 0.0119], ["Si", 0.6848, 0.53, 0.9932], ["O", 0.0116, 0.7543, 0.9489], ["La", 0.5471, 0.2835, 0.62], ["O", 0.738, 0.8365, 0.7682], ["O", 0.0093, 0.5158, 0.7603], ["O", 0.9187, 0.1583, 0.6751], ["O", 0.2575, 0.9985, 0.9461], ["N", 0.8488, 0.8217, 0.8476], ["La", 0.8541, 0.5196, 0.5237], ["Si", 0.0721, 0.4048, 0.7342], ["O", 0.2902, 0.3175, 0.8319], ["La", 0.0587, 0.5627, 0.9096], ["La", 0.7523, 0.0199, 0.7289], ["Si", 0.4677, 0.1818, 0.7194], ["O", 0.2879, 0.2988, 0.6214], ["O", 0.2132, 0.4977, 0.5067], ["Si", 0.2643, 0.261, 0.7851], ["Si", 0.0213, 0.7371, 0.6367], ["Si", 0.2579, 0.711, 0.8601], ["O", 0.7819, 0.4185, 0.6959], ["O", 0.6775, 0.4537, 0.9498], ["Si", 0.7433, 0.8916, 0.8161], ["O", 0.952, 0.0428, 0.6049], ["La", 0.6511, 0.3747, 0.8857], ["O", 0.1286, 0.1207, 0.4398], ["O", 0.965, 0.4333, 0.5677], ["O", 0.6938, 0.2392, 0.4653], ["La", 0.7247, 0.8206, 0.5961], ["O", 0.6099, 0.6318, 0.4363], ["O", 0.9883, 0.7509, 0.7778], ["O", 0.2674, 0.5561, 0.8494], ["Si", 0.9882, 0.8102, 0.8237], ["N", 0.3667, 0.7753, 0.8302], ["O", 0.1598, 0.1808, 0.6911], ["Si", 0.6917, 0.3573, 0.7307], ["O", 0.2195, 0.6355, 0.7073], ["O", 0.783, 0.0248, 0.4849], ["La", 0.4163, 0.6008, 0.9391], ["N", 0.0785, 0.4337, 0.6829], ["Si", 0.6235, 0.5584, 0.5973], ["O", 0.2636, 0.7273, 0.9095], ["O", 0.5421, 0.9678, 0.9211], ["O", 0.4606, 0.1145, 0.589], ["La", 0.8991, 0.1956, 0.8084], ["La", 0.7508, 0.7394, 0.9134], ["O", 0.771, 0.0371, 0.8061], ["Si", 0.0073, 0.796, 0.5541], ["La", 0.4713, 0.7308, 0.507], ["O", 0.4094, 0.0573, 0.8541], ["O", 0.1376, 0.6352, 0.6311], ["O", 0.5574, 0.0382, 0.4556], ["La", 0.2825, 0.5122, 0.5855], ["O", 0.6065, 0.1233, 0.529], ["O", 0.1655, 0.1436, 0.7946], ["Si", 0.845, 0.0877, 0.6364], ["O", 0.1507, 0.1993, 0.9755], ["O", 0.5504, 0.6852, 0.8859], ["N", 0.6621, 0.4767, 0.7634], ["O", 0.8696, 0.2963, 0.8737], ["Si", 0.0894, 0.9776, 0.6115], ["Si", 0.2563, 0.1811, 0.6511], ["O", 0.1084, 0.9008, 0.5676], ["O", 0.0298, 0.572, 0.4621], ["Si", 0.3344, 0.4093, 0.4925], ["O", 0.5104, 0.1954, 0.9605], ["O", 0.5656, 0.8972, 0.5563], ["O", 0.7136, 0.4371, 0.5941], ["O", 0.6487, 0.6331, 0.5534], ["La", 0.2643, 0.1606, 0.551], ["O", 0.7699, 0.9712, 0.6542], ["N", 0.2013, 0.076, 0.6179], ["O", 0.9329, 0.2828, 0.955], ["La", 0.828, 0.626, 0.7436], ["Si", 0.6048, 0.0998, 0.9362], ["N", 0.6029, 0.6614, 0.9819], ["O", 0.3684, 0.3657, 0.9897], ["O", 0.3623, 0.6681, 0.5558], ["La", 0.1023, 0.9209, 0.9077], ["O", 0.5706, 0.2893, 0.7052], ["Si", 0.5034, 0.0303, 0.5497], ["N", 0.2465, 0.7202, 0.4686], ["La", 0.1996, 0.6686, 0.7729], ["La", 0.4082, 0.9813, 0.787], ["O", 0.9824, 0.9329, 0.4592], ["Si", 0.9784, 0.2583, 0.9063], ["Si", 0.5182, 0.7506, 0.8415], ["O", 0.8552, 0.8804, 0.9844], ["O", 0.5854, 0.6698, 0.8053], ["Si", 0.1143, 0.5803, 0.6788], ["N", 0.9324, 0.7337, 0.5953], ["O", 0.38, 0.0153, 0.5225], ["O", 0.5404, 0.0518, 0.7285], ["O", 0.3954, 0.8724, 0.4345], ["N", 0.4424, 0.4889, 0.4692], ["N", 0.3844, 0.1995, 0.762], ["N", 0.1054, 0.7433, 0.8515], ["Si", 0.5277, 0.5415, 0.7815], ["O", 0.0373, 0.9597, 0.8207], ["O", 0.894, 0.8659, 0.5311], ["Si", 0.1479, 0.6246, 0.4886], ["O", 0.072, 0.8737, 0.6479], ["O", 0.0662, 0.6821, 0.528], ["O", 0.9954, 0.2768, 0.7407], ["O", 0.3918, 0.1653, 0.6753], ["N", 0.8677, 0.4006, 0.4496], ["O", 0.1996, 0.3765, 0.7605], ["Si", 0.1069, 0.0069, 0.7777], ["Si", 0.8547, 0.8942, 0.4826], ["N", 0.5964, 0.8963, 0.8401], ["N", 0.3982, 0.8281, 0.9855], ["Si", 0.6607, 0.1059, 0.483], ["O", 0.2106, 0.5279, 0.9642], ["O", 0.7158, 0.0698, 0.9675], ["O", 0.0256, 0.1186, 0.8972], ["O", 0.7601, 0.1976, 0.6201], ["O", 0.7521, 0.238, 0.7553], ["N", 0.6279, 0.1507, 0.8868], ["O", 0.3636, 0.35, 0.5381], ["O", 0.8558, 0.5804, 0.9012], ["O", 0.2147, 0.9107, 0.7667], ["O", 0.6654, 0.6561, 0.6328], ["O", 0.2746, 0.2873, 0.4681], ["La", 0.8923, 0.3852, 0.6321], ["O", 0.494, 0.4569, 0.8257], ["Si", 0.3667, 0.4347, 0.8521], ["N", 0.4124, 0.4038, 0.9001], ["Si", 0.5433, 0.0208, 0.8718], ["Si", 0.0259, 0.1562, 0.7109], ["O", 0.0982, 0.3472, 0.8996], ["O", 0.9789, 0.6685, 0.6805], ["La", 0.2809, 0.2303, 0.9183], ["N", 0.9962, 0.0401, 0.7432], ["N", 0.7773, 0.7722, 0.4682], ["O", 0.4917, 0.4919, 0.6077]]}, "structure_after_r2scan": {"lattice_angstrom": [[10.88, 0.0, 0.0], [0.0, 10.88, 0.0], [0.0, 0.0, 32.277]], "sites_fractional": [["Si", 0.029, 0.0188, 0.4204], ["Si", 0.2236, 0.2309, 0.4231], ["Si", 0.9709, 0.488, 0.4229], ["Si", 0.2783, 0.7746, 0.4217], ["Si", 0.4858, 0.9788, 0.4152], ["Si", 0.7729, 0.2949, 0.4254], ["Si", 0.5075, 0.5232, 0.424], ["Si", 0.7251, 0.7259, 0.4225], ["Si", 0.1193, 0.378, 0.382], ["Si", 0.372, 0.1296, 0.3803], ["Si", 0.1324, 0.8776, 0.3783], ["Si", 0.3748, 0.6281, 0.3775], ["Si", 0.623, 0.3828, 0.3807], ["Si", 0.8752, 0.1339, 0.3838], ["Si", 0.63, 0.8711, 0.3768], ["Si", 0.8697, 0.6261, 0.3787], ["Si", 0.9994, 0.2509, 0.3383], ["Si", 0.253, 0.003, 0.3363], ["Si", 0.0005, 0.751, 0.3381], ["Si", 0.248, 0.499, 0.3383], ["Si", 0.5015, 0.2527, 0.3386], ["Si", 0.755, 0.0049, 0.3386], ["Si", 0.501, 0.7495, 0.3358], ["Si", 0.7484, 0.5005, 0.3367], ["Si", 0.125, 0.125, 0.2949], ["Si", 0.375, 0.375, 0.2949], ["Si", 0.125, 0.625, 0.2949], ["Si", 0.375, 0.875, 0.2949], ["Si", 0.625, 0.125, 0.2949], ["Si", 0.875, 0.375, 0.2949], ["Si", 0.625, 0.625, 0.2949], ["Si", 0.875, 0.875, 0.2949], ["Si", 0.0, 0.0, 0.2528], ["Si", 0.25, 0.25, 0.2528], ["Si", 0.0, 0.5, 0.2528], ["Si", 0.25, 0.75, 0.2528], ["Si", 0.5, 0.0, 0.2528], ["Si", 0.75, 0.25, 0.2528], ["Si", 0.5, 0.5, 0.2528], ["Si", 0.75, 0.75, 0.2528], ["Si", 0.125, 0.375, 0.2107], ["Si", 0.375, 0.125, 0.2107], ["Si", 0.125, 0.875, 0.2107], ["Si", 0.375, 0.625, 0.2107], ["Si", 0.625, 0.375, 0.2107], ["Si", 0.875, 0.125, 0.2107], ["Si", 0.625, 0.875, 0.2107], ["Si", 0.875, 0.625, 0.2107], ["Si", 0.0, 0.25, 0.1685], ["Si", 0.25, 0.0, 0.1685], ["Si", 0.0, 0.75, 0.1685], ["Si", 0.25, 0.5, 0.1685], ["Si", 0.5, 0.25, 0.1685], ["Si", 0.75, 0.0, 0.1685], ["Si", 0.5, 0.75, 0.1685], ["Si", 0.75, 0.5, 0.1685], ["Si", 0.125, 0.125, 0.1264], ["Si", 0.375, 0.375, 0.1264], ["Si", 0.125, 0.625, 0.1264], ["Si", 0.375, 0.875, 0.1264], ["Si", 0.625, 0.125, 0.1264], ["Si", 0.875, 0.375, 0.1264], ["Si", 0.625, 0.625, 0.1264], ["Si", 0.875, 0.875, 0.1264], ["Si", 0.0093, 0.9959, 0.0831], ["Si", 0.2468, 0.2448, 0.0834], ["Si", 0.9923, 0.5067, 0.083], ["Si", 0.2465, 0.7483, 0.0828], ["Si", 0.4979, 0.005, 0.0862], ["Si", 0.7544, 0.2499, 0.0824], ["Si", 0.502, 0.4945, 0.087], ["Si", 0.7553, 0.7455, 0.0845], ["Si", 0.1136, 0.374, 0.0443], ["Si", 0.3666, 0.109, 0.0404], ["Si", 0.1312, 0.8741, 0.0353], ["Si", 0.3788, 0.6171, 0.0463], ["Si", 0.6225, 0.3771, 0.0418], ["Si", 0.8919, 0.1282, 0.0418], ["Si", 0.6326, 0.8841, 0.0491], ["Si", 0.8622, 0.619, 0.0349], ["Si", 0.0209, 0.2429, 0.9953], ["Si", 0.3054, 0.9466, 0.9915], ["Si", 0.9686, 0.7759, 0.9977], ["Si", 0.2649, 0.4698, 0.0065], ["Si", 0.4748, 0.2616, 0.0061], ["Si", 0.7722, 0.9883, 0.0067], ["Si", 0.5103, 0.7554, 0.0117], ["Si", 0.687, 0.5322, 0.9942], ["O", 0.0055, 0.7441, 0.949], ["La", 0.5511, 0.2827, 0.6196], ["O", 0.7444, 0.8364, 0.7681], ["O", 0.0179, 0.518, 0.759], ["O", 0.9232, 0.1641, 0.6742], ["O", 0.265, 0.0017, 0.9456], ["N", 0.8524, 0.8254, 0.8481], ["La", 0.8499, 0.5199, 0.5238], ["Si", 0.0807, 0.4064, 0.7328], ["O", 0.2896, 0.3203, 0.8304], ["La", 0.0642, 0.56, 0.908], ["La", 0.7604, 0.0207, 0.7285], ["Si", 0.4755, 0.1825, 0.7188], ["O", 0.2886, 0.2971, 0.6199], ["O", 0.2116, 0.4994, 0.5068], ["Si", 0.271, 0.2625, 0.7835], ["Si", 0.0201, 0.7398, 0.6363], ["Si", 0.262, 0.7151, 0.8599], ["O", 0.788, 0.4219, 0.6963], ["O", 0.6857, 0.4608, 0.9494], ["Si", 0.7476, 0.8932, 0.8162], ["O", 0.96, 0.0502, 0.604], ["La", 0.6549, 0.3721, 0.8876], ["O", 0.1272, 0.1223, 0.4385], ["O", 0.968, 0.4378, 0.5675], ["O", 0.6899, 0.2369, 0.4631], ["La", 0.7205, 0.825, 0.5965], ["O", 0.61, 0.632, 0.4353], ["O", 0.9912, 0.7533, 0.7789], ["O", 0.2679, 0.5577, 0.8499], ["Si", 0.9917, 0.8164, 0.8248], ["N", 0.3718, 0.7733, 0.8288], ["O", 0.1651, 0.1828, 0.6898], ["Si", 0.7026, 0.3538, 0.7308], ["O", 0.2202, 0.6422, 0.707], ["O", 0.7837, 0.0232, 0.481], ["La", 0.4194, 0.6037, 0.9391], ["N", 0.0849, 0.4375, 0.6816], ["Si", 0.623, 0.5596, 0.5965], ["O", 0.2688, 0.7316, 0.9093], ["O", 0.5391, 0.9676, 0.9204], ["O", 0.4672, 0.1135, 0.5885], ["La", 0.9128, 0.1885, 0.81], ["La", 0.7589, 0.729, 0.9145], ["O", 0.7753, 0.0379, 0.8054], ["Si", 0.0053, 0.7985, 0.554], ["La", 0.4674, 0.7303, 0.5071], ["O", 0.4145, 0.0587, 0.8525], ["O", 0.1378, 0.6399, 0.6306], ["O", 0.5551, 0.0335, 0.4557], ["La", 0.2813, 0.5099, 0.586], ["O", 0.6112, 0.1211, 0.5278], ["O", 0.1721, 0.1448, 0.7917], ["Si", 0.8511, 0.0933, 0.6352], ["O", 0.1475, 0.1938, 0.9758], ["O", 0.5561, 0.6831, 0.8845], ["N", 0.6732, 0.4708, 0.7649], ["O", 0.8752, 0.292, 0.873], ["Si", 0.0939, 0.9781, 0.6114], ["Si", 0.2623, 0.18, 0.6503], ["O", 0.1096, 0.8998, 0.5675], ["O", 0.03, 0.5701, 0.4613], ["Si", 0.3319, 0.4108, 0.4921], ["O", 0.5159, 0.1974, 0.9605], ["O", 0.5646, 0.8964, 0.5542], ["O", 0.7178, 0.4419, 0.5941], ["O", 0.6467, 0.6322, 0.5521], ["La", 0.2629, 0.1606, 0.5506], ["O", 0.7755, 0.9766, 0.6527], ["N", 0.2102, 0.0719, 0.6175], ["O", 0.933, 0.2787, 0.9545], ["La", 0.833, 0.6279, 0.7455], ["Si", 0.6055, 0.0969, 0.9363], ["N", 0.605, 0.6622, 0.9816], ["O", 0.3693, 0.3634, 0.9894], ["O", 0.3605, 0.6673, 0.5563], ["La", 0.1048, 0.9183, 0.9125], ["O", 0.5802, 0.2891, 0.705], ["Si", 0.5055, 0.0314, 0.5486], ["N", 0.2445, 0.7196, 0.468], ["La", 0.1945, 0.6751, 0.7727], ["La", 0.4138, 0.9837, 0.7863], ["O", 0.9856, 0.9323, 0.459], ["Si", 0.9825, 0.2546, 0.9065], ["Si", 0.5228, 0.7514, 0.8409], ["O", 0.8589, 0.8799, 0.9846], ["O", 0.591, 0.6694, 0.8042], ["Si", 0.1163, 0.5851, 0.6785], ["N", 0.9305, 0.737, 0.5951], ["O", 0.3812, 0.0198, 0.5215], ["O", 0.5466, 0.0515, 0.727], ["O", 0.3925, 0.8722, 0.4331], ["N", 0.441, 0.4905, 0.469], ["N", 0.3939, 0.2018, 0.7616], ["N", 0.1103, 0.7502, 0.8516], ["Si", 0.5444, 0.5373, 0.7829], ["O", 0.04, 0.965, 0.8186], ["O", 0.8941, 0.8716, 0.5309], ["Si", 0.1449, 0.6252, 0.4884], ["O", 0.0706, 0.876, 0.648], ["O", 0.0619, 0.6856, 0.5267], ["O", 0.0034, 0.2793, 0.74], ["O", 0.3991, 0.1703, 0.6743], ["N", 0.8662, 0.3994, 0.4475], ["O", 0.2098, 0.378, 0.7578], ["Si", 0.1121, 0.008, 0.7756], ["Si", 0.8569, 0.8934, 0.482], ["N", 0.5993, 0.8968, 0.8389], ["N", 0.4009, 0.8292, 0.9849], ["Si", 0.6609, 0.1034, 0.4814], ["O", 0.2149, 0.525, 0.9629], ["O", 0.7166, 0.0631, 0.9669], ["O", 0.0312, 0.1162, 0.8962], ["O", 0.7656, 0.2022, 0.6183], ["O", 0.7634, 0.2345, 0.7541], ["N", 0.6312, 0.1489, 0.8871], ["O", 0.3613, 0.3507, 0.5374], ["O", 0.8621, 0.5733, 0.8963], ["O", 0.2195, 0.911, 0.7652], ["O", 0.6598, 0.66, 0.6316], ["O", 0.2727, 0.2902, 0.467], ["La", 0.8968, 0.3896, 0.6324], ["O", 0.4891, 0.4584, 0.8231], ["Si", 0.3657, 0.4352, 0.8518], ["N", 0.4175, 0.4042, 0.899], ["Si", 0.5465, 0.0209, 0.8715], ["Si", 0.0311, 0.1592, 0.71], ["O", 0.1015, 0.3451, 0.9001], ["O", 0.9788, 0.6702, 0.6803], ["La", 0.283, 0.2304, 0.9213], ["N", 0.0015, 0.0408, 0.7411], ["N", 0.7832, 0.7684, 0.4678], ["O", 0.4933, 0.489, 0.6065]]}, "definitions": "The barrier for holes is the channel's valence edge less the insulator's, and that for electrons is the insulator's conduction edge less the channel's. By our own rule, the glass's valence edge passes over one filled level for every 20 anions, which in oxides usually puts it 0.2 to 0.7 eV under the highest, and with nitrogen can put it further. Its conduction edge passes over up to as many empty levels that are spread over fewer than ten atoms.", "run_times": ["r²SCAN and HSE06 on the channel's crystal in our DFT code (8 atoms): 26 s on 16 vCPUs (Intel Xeon).", "melt, quench and vibrations of the glass with PET-MAD, 6 runs (106 atoms): 914 to 2,128 s each on 4 vCPUs (AMD EPYC, Intel Xeon).", "r²SCAN relaxation of the glass in our DFT code, 6 runs (106 atoms): 327 to 614 s each on 16 vCPUs (AMD EPYC, Intel Xeon).", "levels of the glass in our DFT code, once with HSE06 and twice with dielectric-dependent PBE0, 6 runs (106 atoms): 244 to 851 s each on 16 vCPUs (AMD EPYC, Intel Xeon).", "melt and quench of the insulator on the channel with PET-MAD, 10 runs (221 atoms): 563 to 2,704 s each on 16 vCPUs (AMD EPYC, Intel Xeon).", "r²SCAN relaxation of the stack in our DFT code, 10 runs (221 atoms): 109 to 311 s each on 16 vCPUs (AMD EPYC, Intel Xeon)."]}